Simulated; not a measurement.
{"formula": "Ba2YAmO6", "space_group": "Fm-3m", "property": "magnetic ordering temperature, exchange couplings and magnons", "method": {"name": "r²SCAN fit to collinear orders' energies, with a classical Monte Carlo", "program": "The DFT code and UppASD 6.0.2", "known_error": "Our tests had too few crystals with such spins to give its error."}, "notes": ["The couplings are from the energies of collinear orders, with the relaxed crystal held. 10 runs were made, in cells of up to 40 atoms. The k-meshes have 16 to 36 points.", "The Curie–Weiss temperature is much rougher than an ordering temperature, and can have the wrong sign where couplings compete.", "With the same couplings, quantum spins S would have mean-field and Curie–Weiss temperatures (S + 1)/S times as large as these classical ones.", "The remaining notes are on the crystal's structure and ground state.", "Nearly all the compounds of Am from which the hull is built are copies of like elements' compounds, so a missing competing phase is likelier than usual.", "A partly filled 5f shell has several states in r²SCAN, and a calculation can end in one that is up to 0.1 eV per atom above the lowest, with another gap and another ranking of the magnetic orders. In our tests against measurement, r²SCAN bound trivalent americium too weakly, by about 0.8 eV for each Am atom, and tetravalent by 0.4. So it can make americium divalent where it really isn't.", "r²SCAN puts the filled 5f levels of americium too high and the empty ones too low, so the real gap may be much wider than r²SCAN's, as it was by 1.5 to 2 eV in our tests of three dioxides.", "With spin–orbit coupling a gap in r²SCAN is usually too narrow, so it needn't be nearer the real one than the gap without.", "r²SCAN can choose the wrong magnetic order, or give one to a crystal that really has none."], "caution": "Some of these results are doubtful; see the notes after them.", "structure": {"cell": {"a": 8.674}, "sites": [["Ba", "8c", 0.25, 0.25, 0.25], ["Y", "4a", 0, 0, 0], ["Am", "4b", 0.5, 0.5, 0.5], ["O", "24e", 0.256, 0, 0]], "relaxed_in": "r²SCAN", "starting_structure": "a guess, made by putting other elements into another crystal's structure, with its cell estimated from like compounds, by learned potentials and a fit to DFT's volumes"}, "values": {"neel_temperature_K": null}, "ground_state": {"method": "r²SCAN", "program": "dft", "energy_above_hull_meV_per_atom": 15, "magnetic_order": "antiferromagnetic"}, "notes_on_the_results": {"notes": ["Because of the f moments of Am, none of the figures below is given as a value.", "They are fitted to E = −Σ J e·e over pairs of unit vectors, so a positive J favours parallel spins. There are 2 couplings, out to 8.7 Å, which take in those of longer bonds. The fit misses the energies by 0.05 meV per spin, where those energies span 9.7 meV per spin. The spins are Am 4.0 μB, by the orders' net moments. Spin–orbit coupling is left out, and the functional describes the f moments of Am badly, so what follows may be far from the truth.", "The chief couplings in meV, each with the first atom's number of such neighbours and how their spins lie: Am–Am +0.03 (12 at 6.13 Å, half opposed), −1.60 (6 at 8.67 Å, opposed).", "All of one atom's couplings add up to: Am +9.60 meV. In such a sum each counts as positive where it favours this order. In the model, parallel spins lie 9.4 meV per spin above this order, with the structure held.", "In the model this order is stable against every small turn, so no spiral, canting or other order lies lower.", "In a classical Monte Carlo (UppASD) it orders at 27 K, against 37 K in mean field. The order's stiffness depends on distant couplings, which stand in for all longer ones, so the Monte Carlo's figure is rough. The Curie–Weiss temperature is −36 K for these classical spins.", "Magnons, by UppASD's linear spin-wave theory without anisotropy: their band is 4.9 meV wide, and long waves travel at 3.6 km/s. But the long waves depend too much on distant couplings for that to be given as a value.", "The remaining notes are on the crystal's structure and ground state.", "The crystal lies 15 meV per atom above another structure of this formula, one built by analogy with a form of Ba₂YUO₆, in space group I4/m.", "The ground state's moments on americium are the spins alone, without the orbital moments that spin–orbit coupling brings. The real moments on americium, and their order, may be quite different, or they may vanish."]}, "run_times": {"this_property": ["r²SCAN single point, 6 runs (spin-polarised): from 44 s (20 atoms, 32 k-points) to 2.3 min (40 atoms, 16 k-points) on 4 vCPUs (Intel Xeon), summing to 7.3 min.", "r²SCAN single point, 4 runs (40 atoms, spin-polarised): from 21 s (16 k-points) to 67 s (18 k-points) on 16 vCPUs, summing to 3.2 min.", "UppASD, classical Heisenberg Monte Carlo temperature scan with the model's ground state and spin waves (2 spins and 18 couplings per cell, supercells of some thousands of spins): 18 s on 16 vCPUs (AMD EPYC).", "Together these used 86 vCPU-minutes."]}}